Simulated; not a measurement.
{"series": "The ions of Ti(NH2)(NMe2)ₙ, in the gas", "what_changes": "the number of NMe2 ligands, n", "about": "These values are gathered from the members' own records, and the series may have further members that aren't given here. A pair of members is compared in the methods that have both. The methods disagree on it if two put it in opposite orders, each by more than any stated margin, and it's otherwise too close to tell if one is within that margin. Signs are counted likewise. A percentage is null where the mean size is within the margin. Agreement between methods doesn't show that they're right.", "quantities": [{"quantity": "the vertical ionisation energy, in eV", "methods_and_checks": ["Single points in PySCF, in a triple-zeta basis with diffuse functions (quadruple zeta for CCSD(T)), on ωB97X-D3(BJ) structures, with a shared spin–orbit shift and, unless the value is vertical, zero-point energy. A member may never have been made. The check that follows covers only the members that are marked as within it. On 24 measured vertical ionisation energies of transition metals' compounds (d⁰ and d¹⁰ halides and oxides, metallocenes and two carbonyls), ωB97M-V is off by a mean of 0.22 eV (2.3%), which passes the limit of 5% that was set beforehand, as do its trends."], "members": [{"member": "Ti(NH2)", "ωB97M-V": 6.18, "PBE0-D3(BJ)": 6.33, "r²SCAN-D4": 6.42, "B2GP-PLYP-D3(BJ)": 6.23, "CCSD(T)": 6.3}, {"member": "Ti(NH2)(NMe2)", "note": "Ti(NH2)(NMe2) keeps 1 imaginary mode, of up to 124i cm⁻¹, which pushing the atoms that way didn't remove.", "ωB97M-V": 6.07, "PBE0-D3(BJ)": 6.09, "r²SCAN-D4": 6.1, "B2GP-PLYP-D3(BJ)": 6.03, "CCSD(T)": 6.1}, {"member": "Ti(NH2)(NMe2)2", "ωB97M-V": 6.12, "PBE0-D3(BJ)": 5.94, "r²SCAN-D4": 5.72, "B2GP-PLYP-D3(BJ)": 5.64}], "agreement": {"margin": 0.05, "all methods": {"on_each_member's_sign": {"agree": 3, "disagree": 0}, "on_each_pair's_order": {"agree": 2, "disagree": 0, "too_close_to_tell": 1}}, "PBE0-D3(BJ) against ωB97M-V": {"on_each_member's_sign": {"agree": 3, "disagree": 0}, "on_each_pair's_order": {"agree": 2, "disagree": 0, "too_close_to_tell": 1}, "mean_difference": -0.00333, "mean_absolute_difference_as_percent_of_the_mean_size": 1.9, "mean_absolute_difference_in_changes_between_members_as_percent_of_their_mean_size": 300.0}, "r²SCAN-D4 against ωB97M-V": {"on_each_member's_sign": {"agree": 3, "disagree": 0}, "on_each_pair's_order": {"agree": 2, "disagree": 0, "too_close_to_tell": 1}, "mean_difference": -0.0433, "mean_absolute_difference_as_percent_of_the_mean_size": 3.6, "mean_absolute_difference_in_changes_between_members_as_percent_of_their_mean_size": 581.8}, "B2GP-PLYP-D3(BJ) against ωB97M-V": {"on_each_member's_sign": {"agree": 3, "disagree": 0}, "on_each_pair's_order": {"agree": 2, "disagree": 0, "too_close_to_tell": 1}, "mean_difference": -0.157, "mean_absolute_difference_as_percent_of_the_mean_size": 3.1, "mean_absolute_difference_in_changes_between_members_as_percent_of_their_mean_size": 481.8}, "CCSD(T) against ωB97M-V": {"on_each_member's_sign": {"agree": 2, "disagree": 0}, "on_each_pair's_order": {"agree": 1, "disagree": 0}, "mean_difference": 0.075, "mean_absolute_difference_as_percent_of_the_mean_size": 1.2, "mean_absolute_difference_in_changes_between_members_as_percent_of_their_mean_size": 81.8}}}, {"quantity": "the adiabatic ionisation energy, in eV", "methods_and_checks": ["Single points in PySCF, in a triple-zeta basis with diffuse functions (quadruple zeta for CCSD(T)), on ωB97X-D3(BJ) structures, with a shared spin–orbit shift and, unless the value is vertical, zero-point energy. A member may never have been made. Each ion has the lowest form that any start reached. Other isomers weren't searched for, and may lie lower. The check that follows covers only the members that are marked as within it. On 23 measured adiabatic ionisation energies of transition metals' compounds (small oxides, carbonyls, Cp compounds and three monofluorides), ωB97M-V is off by a mean of 0.22 eV (2.9%), which passes the limit of 5% that was set beforehand, as do its trends."], "members": [{"member": "Ti(NH2)", "ωB97M-V": 6.16, "PBE0-D3(BJ)": 6.3, "r²SCAN-D4": 6.4, "B2GP-PLYP-D3(BJ)": 6.22, "CCSD(T)": 6.29}, {"member": "Ti(NH2)(NMe2)", "note": "Ti(NH2)(NMe2) keeps 1 imaginary mode, of up to 124i cm⁻¹, which pushing the atoms that way didn't remove.", "ωB97M-V": 5.99, "PBE0-D3(BJ)": 6.01, "r²SCAN-D4": 6.05, "B2GP-PLYP-D3(BJ)": 5.96, "CCSD(T)": 6.04}, {"member": "Ti(NH2)(NMe2)2", "ωB97M-V": 5.94, "PBE0-D3(BJ)": 5.81, "r²SCAN-D4": 5.65, "B2GP-PLYP-D3(BJ)": 5.57}], "agreement": {"margin": 0.05, "all methods": {"on_each_member's_sign": {"agree": 3, "disagree": 0}, "on_each_pair's_order": {"agree": 2, "disagree": 0, "too_close_to_tell": 1}}, "PBE0-D3(BJ) against ωB97M-V": {"on_each_member's_sign": {"agree": 3, "disagree": 0}, "on_each_pair's_order": {"agree": 2, "disagree": 0, "too_close_to_tell": 1}, "mean_difference": 0.01, "mean_absolute_difference_as_percent_of_the_mean_size": 1.6, "mean_absolute_difference_in_changes_between_members_as_percent_of_their_mean_size": 122.7}, "r²SCAN-D4 against ωB97M-V": {"on_each_member's_sign": {"agree": 3, "disagree": 0}, "on_each_pair's_order": {"agree": 2, "disagree": 0, "too_close_to_tell": 1}, "mean_difference": 0.00333, "mean_absolute_difference_as_percent_of_the_mean_size": 3.3, "mean_absolute_difference_in_changes_between_members_as_percent_of_their_mean_size": 240.9}, "B2GP-PLYP-D3(BJ) against ωB97M-V": {"on_each_member's_sign": {"agree": 3, "disagree": 0}, "on_each_pair's_order": {"agree": 2, "disagree": 0, "too_close_to_tell": 1}, "mean_difference": -0.113, "mean_absolute_difference_as_percent_of_the_mean_size": 2.5, "mean_absolute_difference_in_changes_between_members_as_percent_of_their_mean_size": 195.5}, "CCSD(T) against ωB97M-V": {"on_each_member's_sign": {"agree": 2, "disagree": 0}, "on_each_pair's_order": {"agree": 1, "disagree": 0}, "mean_difference": 0.09, "mean_absolute_difference_as_percent_of_the_mean_size": 1.5, "mean_absolute_difference_in_changes_between_members_as_percent_of_their_mean_size": 47.1}}}, {"quantity": "the adiabatic electron affinity, in eV", "methods_and_checks": ["Single points in PySCF, in a triple-zeta basis with diffuse functions (quadruple zeta for CCSD(T)), on ωB97X-D3(BJ) structures, with a shared spin–orbit shift and, unless the value is vertical, zero-point energy. A member may never have been made. Each ion has the lowest form that any start reached. Other isomers weren't searched for, and may lie lower. The check that follows covers only the members that are marked as within it. On 36 measured adiabatic electron affinities of transition metals' compounds (mostly oxides and carbonyls, with only two halides), ωB97M-V is off by a mean of 0.20 eV (9.8%), which passes the limit of 12% that was set beforehand, as do its trends."], "members": [{"member": "Ti(NH2)", "ωB97M-V": 0.73, "PBE0-D3(BJ)": 0.56, "r²SCAN-D4": 0.48, "B2GP-PLYP-D3(BJ)": 0.68, "CCSD(T)": 0.86}, {"member": "Ti(NH2)(NMe2)", "note": "Ti(NH2)(NMe2) keeps 1 imaginary mode, of up to 124i cm⁻¹, which pushing the atoms that way didn't remove. In the reference determinant of CCSD(T), Ti(NH2)(NMe2)⁻ is a mixture of spins (⟨S²⟩ is 1.21, against 0.75 for a pure doublet), which makes CCSD(T) and B2GP-PLYP-D3(BJ) less sure.", "ωB97M-V": 0.4, "PBE0-D3(BJ)": 0.27, "r²SCAN-D4": 0.21, "B2GP-PLYP-D3(BJ)": 0.22, "CCSD(T)": 0.46}, {"member": "Ti(NH2)(NMe2)2", "note": "In ωB97M-V the anion lies above the neutral and a free electron, so it's at best metastable. The singlet of Ti(NH2)(NMe2)2⁻ lies too close to its triplet to be sure of its spin.", "ωB97M-V": -0.03, "PBE0-D3(BJ)": 0.01, "r²SCAN-D4": -0.05, "B2GP-PLYP-D3(BJ)": -0.08}], "agreement": {"margin": 0.05, "all methods": {"on_each_member's_sign": {"agree": 2, "disagree": 0, "too_close_to_tell": 1}, "on_each_pair's_order": {"agree": 3, "disagree": 0}}, "PBE0-D3(BJ) against ωB97M-V": {"on_each_member's_sign": {"agree": 2, "disagree": 0, "too_close_to_tell": 1}, "on_each_pair's_order": {"agree": 3, "disagree": 0}, "mean_difference": -0.0867, "mean_absolute_difference_as_percent_of_the_mean_size": 29.3, "mean_absolute_difference_in_changes_between_members_as_percent_of_their_mean_size": 27.6}, "r²SCAN-D4 against ωB97M-V": {"on_each_member's_sign": {"agree": 2, "disagree": 0, "too_close_to_tell": 1}, "on_each_pair's_order": {"agree": 3, "disagree": 0}, "mean_difference": -0.153, "mean_absolute_difference_as_percent_of_the_mean_size": 39.7, "mean_absolute_difference_in_changes_between_members_as_percent_of_their_mean_size": 30.3}, "B2GP-PLYP-D3(BJ) against ωB97M-V": {"on_each_member's_sign": {"agree": 2, "disagree": 0, "too_close_to_tell": 1}, "on_each_pair's_order": {"agree": 3, "disagree": 0}, "mean_difference": -0.0933, "mean_absolute_difference_as_percent_of_the_mean_size": 24.1, "mean_absolute_difference_in_changes_between_members_as_percent_of_their_mean_size": 17.1}, "CCSD(T) against ωB97M-V": {"on_each_member's_sign": {"agree": 2, "disagree": 0}, "on_each_pair's_order": {"agree": 1, "disagree": 0}, "mean_difference": 0.095, "mean_absolute_difference_as_percent_of_the_mean_size": 16.8, "mean_absolute_difference_in_changes_between_members_as_percent_of_their_mean_size": 21.2}}}, {"quantity": "the peak of the total cross section for ionisation by electrons, in Å²", "methods_and_checks": ["The binary-encounter-Bethe (BEB) model, on PySCF's Hartree–Fock orbitals with its threshold moved to DFT's ionisation energy, or on G₀W₀'s levels from ωB97X-D3(BJ). Both have core potentials beyond Ne. On 1 measured peak cross section of a transition metal's compound, BEB on Hartree–Fock's levels is off by 0.30 Å² (2.0%), but that is too few to judge."], "members": [{"member": "Ti(NH2)", "BEB on Hartree–Fock's levels": 7.49, "BEB on G₀W₀'s levels": 8.58}, {"member": "Ti(NH2)(NMe2)", "note": "Ti(NH2)(NMe2) keeps 1 imaginary mode, of up to 124i cm⁻¹, which pushing the atoms that way didn't remove.", "BEB on Hartree–Fock's levels": 14.6, "BEB on G₀W₀'s levels": 16.8}, {"member": "Ti(NH2)(NMe2)2", "BEB on Hartree–Fock's levels": 21.9, "BEB on G₀W₀'s levels": 25.1}], "agreement": {"BEB on G₀W₀'s levels against BEB on Hartree–Fock's levels": {"on_each_member's_sign": {"agree": 3, "disagree": 0}, "on_each_pair's_order": {"agree": 3, "disagree": 0}, "mean_difference": 2.16, "mean_absolute_difference_as_percent_of_the_mean_size": 14.8, "mean_absolute_difference_in_changes_between_members_as_percent_of_their_mean_size": 14.6}}}, {"quantity": "the mean static electronic polarisability, in Å³", "methods_and_checks": ["ωB97M-V without its VV10 term, in PySCF, with all electrons in x2c-TZVPPall and diffuse functions. The polarisability is the electronic part alone, from the dipole in small static fields. The check that follows covers only the members that are marked as within it. On 16 measured polarisabilities (of hydrides, halides, three metallocenes and OsO4), ωB97M-V is off by a mean of 0.31 Å³ (3.6%), which passes the limit of 6% that was set beforehand, as do its trends."], "members": [{"member": "Ti(NH2)", "ωB97M-V": 16.2}, {"member": "Ti(NH2)(NMe2)", "note": "Ti(NH2)(NMe2) keeps 1 imaginary mode, of up to 124i cm⁻¹, which pushing the atoms that way didn't remove.", "ωB97M-V": 15.9}, {"member": "Ti(NH2)(NMe2)2", "ωB97M-V": 18.3}]}]}